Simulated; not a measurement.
{"formula": "ZnCoTe3O8", "space_group": "C2", "property": "relaxed structure and formation energy", "method": {"name": "r²SCAN+U (U = 2.3 eV on Co)", "program": "our DFT code", "known_error": "On oxides and halides with a U in our tests, it missed measured formation enthalpies by 0.03 eV per atom and volumes by 1% on average. Its competing phases and elements may have used any of our builds. Put on one zero, their energies agreed within 0.13 meV per atom in nine of ten, but about one magnetic run in fifty ended in another state."}, "notes": ["A learned potential took the relaxation's first steps, and DFT finished it. No distortion of lower symmetry was looked for, except any that an order of spins or orbitals brings, so the crystal may be unstable against one.", "The values with spin–orbit coupling rest on a further run, with no atom moved and the spins started along c. All the others leave it out. In our tests on six compounds, our DFT code and VASP differed by 0.01 eV per atom on average in the coupling's effect on the formation energy.", "The hull is built from a list of measured and predicted phases of these elements, in the same method. Most of those were relaxed by a learned potential and then loosely by DFT, which in a few left the potential's cell as it was.", "The energies of the metals with a U, and of O₂, F₂ and Cl₂, each have a shift that is fitted to measured formation enthalpies.", "A label such as Te1 counts that element's sites, in the structure's order.", "The formation energy is relative to hcp Zn, Co's fitted energy, trigonal Te and O₂'s fitted energy.", "Our list of phases has no other structure of this formula, so none was compared.", "The relaxed crystal is itself among the listed phases, one from the Materials Project.", "Its gap is called direct or indirect in the zone of the magnetic cell, which is twice as large as the crystal's primitive cell and folds its bands.", "In our tests on oxides, the gap in r²SCAN with a U missed measured ones by 0.5 eV on average, and was about as often too wide as too narrow.", "r²SCAN+U can choose the wrong magnetic order, or give one to a crystal that really has none."], "caution": "Some of these results are doubtful; see the notes after them.", "values": {"formation_energy_eV_per_atom": -1.313, "energy_above_hull_meV_per_atom": 0, "band_gap_eV": 3.3, "gap_is_direct": true, "least_direct_gap_eV": 3.3, "density_g_per_cm3": 5.51, "volume_Å3_per_atom": 14.73, "magnetic_order": "antiferromagnetic", "kind_of_order_is_decided_in_this_method": true, "net_moment_μB_per_formula_unit": 0.0, "formation_energy_with_spin_orbit_eV_per_atom": -1.3, "band_gap_with_spin_orbit_eV": 3.29, "dimensions_of_bonding": 3, "is_polar": true, "nearest_neighbours_Å": {"Te–O": 1.88, "Zn–O": 2.01, "Co–O": 2.02}, "neighbours": {"Zn": "6 O (5 at 2.01 to 2.20 and 1 at 2.50 Å) [ZnO₆ octahedron, uneven bonds, angles 72 to 108°]", "Co": "6 O at 2.02 to 2.35 Å [CoO₆ octahedron, uneven bonds, angles 72 to 103°]", "Te1 and Te2": "4 O at 1.88 to 2.09 Å", "Te3 and Te4": "4 O (3 at 1.88 to 1.95 and 1 at 2.29 to 2.34 Å)", "O1": "1 Te at 1.88 Å and 1 Co at 2.02 Å (Te–O–Co 126°)", "O2": "1 Te at 1.88 Å and 1 Zn at 2.01 Å (Te–O–Zn 126°)", "O3": "2 Te at 1.95 and 2.09 Å and 1 Zn at 2.20 Å", "O4": "2 Te at 1.95 and 2.09 Å and 1 Co at 2.20 Å", "O5": "1 Te at 1.88 Å and 2 Co at 2.05 and 2.06 Å", "O6": "1 Te at 1.89 Å and 2 Zn at 2.02 and 2.03 Å", "O7": "2 Te at 1.92 and 2.29 Å, 1 Co at 2.11 Å and 1 Zn at 2.50 Å", "O8": "2 Te at 1.93 and 2.34 Å, 1 Zn at 2.12 Å and 1 Co at 2.35 Å"}, "shortest_distances_of_other_pairs_Å": {"Zn–Zn": 3.53, "Zn–Co": 3.55, "Co–Co": 3.6}, "lowest_mixture_of_other_formulas": [{"formula": "Co2Te3O8", "space_group": "C2/c", "share_of_atoms": 0.5, "formation_energy_eV_per_atom": -1.256, "structure_is_from": "the Materials Project"}, {"formula": "Zn2Te3O8", "space_group": "C2/c", "share_of_atoms": 0.5, "formation_energy_eV_per_atom": -1.37, "structure_is_from": "the Materials Project"}], "energy_above_that_mixture_meV_per_atom": 0}, "structure": {"cell": {"a": 12.734, "b": 5.203, "c": 11.71, "beta": 99.25}, "sites": [["Zn", "4c", 0.2284, 0, 0.0956], ["Co", "4c", 0.2284, 0.5843, 0.5997], ["Te", "2a", 0, 0.651, 0], ["Te", "2b", 0, 0.9392, 0.5], ["Te", "4c", 0.1358, 0.5923, 0.306], ["Te", "4c", 0.1369, 0.9879, 0.8026], ["O", "4c", 0.0798, 0.7145, 0.6059], ["O", "4c", 0.0807, 0.8765, 0.1046], ["O", "4c", 0.113, 0.6774, 0.8888], ["O", "4c", 0.1142, 0.905, 0.3911], ["O", "4c", 0.1945, 0.4114, 0.4405], ["O", "4c", 0.2006, 0.1641, 0.9374], ["O", "4c", 0.2364, 0.2711, 0.7146], ["O", "4c", 0.2383, 0.2971, 0.2206]], "relaxed_in": "r²SCAN+U (U = 2.3 eV on Co)", "before_relaxation": {"source": "a calculated one from the Materials Project", "space_group": "C2", "cell": {"a": 12.85, "b": 5.303, "c": 11.889, "beta": 99.35}, "sites": [["Zn", "4c", 0.229, 0, 0.0938], ["Co", "4c", 0.2292, 0.5823, 0.598], ["Te", "2a", 0, 0.6536, 0], ["Te", "2b", 0, 0.9311, 0.5], ["Te", "4c", 0.1375, 0.5932, 0.306], ["Te", "4c", 0.137, 0.9852, 0.8019], ["O", "4c", 0.0813, 0.7103, 0.6064], ["O", "4c", 0.0816, 0.8737, 0.1063], ["O", "4c", 0.1134, 0.678, 0.889], ["O", "4c", 0.1143, 0.9041, 0.3904], ["O", "4c", 0.1955, 0.4096, 0.4403], ["O", "4c", 0.1971, 0.1671, 0.9364], ["O", "4c", 0.2338, 0.2712, 0.7122], ["O", "4c", 0.2361, 0.2998, 0.2181]]}}, "notes_on_the_results": {"notes": ["Through its 6 O, Zn shares edges with 1 Co and 2 Te, and corners with 2 Zn (Zn–O–Zn 121°) and 5 Te. Through its 6 O, Co shares edges with 1 Zn and 2 Te, and corners with 2 Co (Co–O–Co 122°) and 5 Te. Through its 4 O, each Te shares edges with 0 to 2 Zn, 0 to 2 Co and 0 to 1 Te, and corners with 0 to 4 Zn, 0 to 4 Co and 1 to 2 Te (Te–O–Te 123 to 124°).", "Occupations of the d shells' natural orbitals, out of 1 for each spin, with U = 2.3 eV on Co: Co, majority 1.00 × 3, 0.99 × 2 and minority 0.99 × 2, 0.11, 0.10, 0.05.", "The electrons with a U may settle in several states, and this is the lowest that a search found in this cell."]}, "run_times": {"relaxation_and_ground_state": ["The learned potential PET-OMat, first guess at the structure, which DFT may not use (26 atoms): 11 s on 4 vCPUs (Intel Xeon).", "Our DFT code, r²SCAN+U single point, 5 runs (spin-polarised): from 33 s (26 atoms, 24 k-points, light settings) to 4.9 min (26 atoms, 98 k-points) on 4 vCPUs, summing to 9.6 min.", "Our DFT code, r²SCAN+U single point, 2 runs (spin-polarised): 23 s (26 atoms, 24 k-points) and 40 s (104 atoms, 6 k-points, light settings) on 16 vCPUs.", "Our DFT code, r²SCAN+U search for the lowest filling of the orbitals, 2 runs (spin-polarised, light settings): 45 s (52 atoms, 6 k-points) and 2.2 min (26 atoms, 9 k-points) on 16 vCPUs (AMD EPYC).", "Our DFT code, r²SCAN+U relaxation (26 atoms, 24 k-points, spin-polarised, 8 steps): 2.1 min on 4 vCPUs (Intel Xeon Platinum 8488C).", "Our DFT code, r²SCAN+U single point (26 atoms, 24 k-points, light settings): 18 s on 4 vCPUs (AMD EPYC).", "Our DFT code, r²SCAN+U single point, 12 runs (spin-polarised): from 15 s (26 atoms, 24 k-points, light settings) to 58 s (52 atoms, 49 k-points) on 16 vCPUs, summing to 5.1 min.", "Our DFT code, r²SCAN+U single point with band energies, 3 runs (52 atoms, spin-polarised): from 34 s (10 k-points, bands at 9 k-points) to 2.0 min (49 k-points, bands at 44 k-points) on 16 vCPUs (AMD EPYC), summing to 3.9 min.", "Our DFT code, r²SCAN+U+SOC single point with band energies (52 atoms, 10 k-points, bands at 9 k-points): 2.2 min on 16 vCPUs (AMD EPYC).", "Together these used 4.9 vCPU-hours."]}}